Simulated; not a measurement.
{"formula": "Fe2Si", "space_group": "Cmcm", "property": "electric field gradients and quadrupole couplings", "method": {"name": "r²SCAN", "program": "dft", "known_error": "In our tests on 74 crystals, none a known magnet or with a U, 83 quadrupole couplings lay typically 10% from the measured ones, but small ones can be far off, and in four salts with nearly degenerate d orbitals Fe's Mössbauer splittings were mostly 1.6 to 3 times too large."}, "notes": ["The gradients are for atoms at rest. Vzz is the tensor's principal value of largest size. A site's number counts its element's sites in the structure's order.", "The gradients are those of the magnetic state, whose order, uneven filling of the orbitals or slight distortion can give a site a gradient or an asymmetry that the structure's symmetry forbids. Where it makes a site's atoms differ, the largest is given.", "The remaining notes are on the crystal's structure and ground state.", "r²SCAN puts the magnetic metals Cr, Fe and Co too low in energy beside many of their compounds, so one that has been made can seem unstable, most of all where that element is among its competing phases.", "r²SCAN can give a metal moments that are too large, or that the real one lacks, and can choose the wrong order."], "caution": "Some of these results are doubtful; see the notes after them.", "structure": {"cell": {"a": 3.083, "b": 11.508, "c": 3.854}, "sites": [["Fe", "4c", 0, 0.0703, 0.25], ["Fe", "4c", 0, 0.7398, 0.25], ["Si", "4c", 0, 0.4065, 0.25]], "relaxed_in": "r²SCAN", "starting_structure": "a calculated one from the Alexandria database"}, "values": {"sites": {"Fe1": {"Vzz_1e21_V_per_m2": 3.49, "asymmetry": 0.46, "Vzz_axis": "along a"}, "Fe2": {"Vzz_1e21_V_per_m2": 2.71, "asymmetry": 0.41, "Vzz_axis": "along b"}, "Si": {"Vzz_1e21_V_per_m2": 0.54, "asymmetry": 0.15}}}, "ground_state": {"method": "r²SCAN", "program": "dft", "energy_above_hull_meV_per_atom": 70, "magnetic_order": "ferromagnetic"}, "notes_on_the_results": {"notes": ["By Löwdin's projections, Fe1's d orbitals hold 6.92 electrons, and dxy + dx²−y² − (dxz + dyz)/2 − dz² is +0.04, with z along the axis of Vzz; Fe2's d orbitals hold 6.81 electrons, and dxy + dx²−y² − (dxz + dyz)/2 − dz² is +0.06, with z along the axis of Vzz. These counts move charge from anions to cations, so they compare only between sites with like neighbours, and to about 0.03 electron. A positive imbalance makes Vzz more positive, but uneven p orbitals, which aren't counted, often outweigh it.", "At Si, a coarser mesh of k-points may change the gradient by up to a quarter, or by 0.04 × 10²¹ V/m² where it is small.", "The remaining notes are on the crystal's structure and ground state.", "Another structure of this formula, one from the Materials Project in space group P-3m1, lies 42 meV per atom below the crystal."]}, "run_times": {"this_property": ["r²SCAN single point with electric field gradients, 2 runs (6 atoms, spin-polarised): 40 s (2,646 k-points) and 79 s (5,832 k-points) on 16 vCPUs (AMD EPYC).", "r²SCAN single point (6 atoms, 1,536 k-points, spin-polarised): 31 s on 16 vCPUs (AMD EPYC).", "Together these used 40 vCPU-minutes."]}}